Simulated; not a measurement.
{"formula": "Na5TlBr6", "space_group": "C2/m", "property": "electric field gradients and quadrupole couplings", "method": {"name": "r²SCAN+rVV10", "program": "dft", "known_error": "In our tests on 74 crystals, 83 quadrupole couplings of various elements lay typically 10% from the measured ones, and within 25% four times in five, though small ones can be far off."}, "notes": ["The gradients are for atoms at rest. Vzz is the tensor's principal value of largest size. A coupling is the size of eQVzz/h, for the isotope's tabulated quadrupole moment Q (Stone, IAEA, INDC(NDS)-0833, 2021). A site's number counts its element's sites in the structure's order.", "Spin–orbit coupling is left out, which can move the gradients at and beside Tl. In our tests it moved some heavy elements' by next to nothing, and Bi's in Bi₂Se₃ by over half.", "We haven't compared a gradient at Tl with measurement, so the known error doesn't cover it.", "The remaining notes are on the crystal's structure and ground state.", "Without spin–orbit coupling, the gap in r²SCAN+rVV10 of a halide of Tl or Pb is typically about 10% too narrow.", "With spin–orbit coupling a gap in r²SCAN+rVV10 is usually too narrow, so it needn't be nearer the real one than the gap without."], "values": {"sites": {"Na1": {"Vzz_1e21_V_per_m2": -0.61, "asymmetry": 0.53, "isotope": "23Na", "quadrupole_coupling_size_MHz": 1.55, "highest_NQR_line_MHz": 0.809}, "Na2": {"Vzz_1e21_V_per_m2": 0.38, "asymmetry": 0.14, "isotope": "23Na", "quadrupole_coupling_size_MHz": 0.966, "highest_NQR_line_MHz": 0.485}, "Na3": {"Vzz_1e21_V_per_m2": -0.149, "asymmetry": 0.64, "isotope": "23Na", "quadrupole_coupling_size_MHz": 0.374, "highest_NQR_line_MHz": 0.199}, "Tl": {"Vzz_1e21_V_per_m2": 1.78, "asymmetry": 0.46}, "Br1": {"Vzz_1e21_V_per_m2": -1.55, "asymmetry": 0.5, "Vzz_axis": "along b", "isotope": "79Br", "quadrupole_coupling_size_MHz": 11.6, "highest_NQR_line_MHz": 6.02}, "Br2": {"Vzz_1e21_V_per_m2": 1.39, "asymmetry": 0.26, "Vzz_axis": "at 36° to its shortest bond (to Na)", "isotope": "79Br", "quadrupole_coupling_size_MHz": 10.4, "highest_NQR_line_MHz": 5.25}}}, "structure": {"cell": {"a": 7.422, "b": 12.836, "c": 7.391, "beta": 109.68}, "sites": [["Na", "2a", 0, 0, 0], ["Na", "4g", 0, 0.3384, 0], ["Na", "4h", 0, 0.1681, 0.5], ["Tl", "2d", 0, 0.5, 0.5], ["Br", "4i", 0.2343, 0, 0.7641], ["Br", "8j", 0.2346, 0.1776, 0.2404]], "relaxed_in": "r²SCAN+rVV10", "starting_structure": "a calculated one from the Alexandria database"}, "ground_state": {"method": "r²SCAN+rVV10", "program": "dft", "energy_above_hull_meV_per_atom": 25, "magnetic_order": "none"}, "notes_on_the_results": {"notes": ["By Löwdin's projections, Br1's p orbital along the axis of Vzz holds 1.91 electrons, and the two across it 1.88 each on average; Br2's p orbital along the axis of Vzz holds 1.87 electrons, and the two across it 1.90 each on average. These counts move charge from anions to cations, so they compare only between sites with like neighbours, and to about 0.03 electron. In our tests an imbalance of under 0.2 electron followed the gradient poorly."]}, "run_times": {"this_property": ["r²SCAN+rVV10 single point with electric field gradients (12 atoms, 5×5×5 k-mesh): 8 s on 16 vCPUs (Intel Xeon).", "r²SCAN+rVV10 single point (12 atoms, 5×5×5 k-mesh): 15 s on 16 vCPUs (Intel Xeon).", "Together these used 6.1 vCPU-minutes."]}}